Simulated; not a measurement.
{"formula": "Ta2VC2", "space_group": "C2/m", "property": "optical response and colour of a metal", "method": {"name": "r²SCAN", "program": "dft", "known_error": "In our tests on 21 metals, its reflectance near 633 nm missed the measured one by 4 percentage points in the median, but by 19 to 28 in copper, TiN and AuAl₂, and in an earlier test by 38 in VN."}, "notes": ["The spectrum is that of independent particles, without local fields or spin–orbit coupling. The free electrons' damping isn't calculated, but taken as 0.1 eV. The transitions between bands are smeared by 0.1 eV, and their lifetimes, which would smooth peaks and dips, are left out.", "A reflectance is a flat surface's at normal incidence, and the colour is that of its mirror reflection in daylight. They and ε are means over polarisations. The film is free-standing and has that mean ε, and the sunlight is AM1.5G. The sphere is far smaller than the wavelength, and a value for a range is a mean over photon energy.", "The lowest plasmon is taken as the first energy at which ε₁ rises through zero with an ε₂ under 2, or under 5 if that zero is sharp. The strongest peak of energy loss can lie far higher. Over 8 eV ε₁ often grazes zero, so the plasmon can be many eV wide, and another zero could have counted. Its energy hasn't been tested against measurement."], "structure": {"cell": {"a": 9.738, "b": 4.483, "c": 6.009, "beta": 113.35}, "sites": [["Ta", "4i", 0.0163, 0, 0.2637], ["Ta", "4i", 0.3275, 0, 0.9049], ["V", "4i", 0.3515, 0, 0.4006], ["C", "4i", 0.1681, 0, 0.0869], ["C", "4i", 0.4966, 0, 0.7443]], "relaxed_in": "r²SCAN", "starting_structure": "a calculated one from the Alexandria database"}, "values": {"unscreened_plasma_energy_of_free_electrons_eV": 3.96, "least_unscreened_plasma_energy_over_polarisations_eV": 3.28, "polarisation_of_plasmon_and_onset": "in the direction in which the crystal conducts best", "lowest_plasmon_eV": 23.58, "interband_onset_eV": null, "reflectance_percent": {"450 nm": 46, "550 nm": 49, "633 nm": 50, "650 nm": 50}, "permittivity_at_633_nm": {"ε1": 3.2, "ε2": 18}, "interband_ε2": {"0.5 eV": 55, "0.75 eV": 37, "1 eV": 33, "1.25 eV": 30, "1.5 eV": 26, "2 eV": 18, "3 eV": 15, "5 eV": 11}, "colour_CIELAB": {"L*": 75, "a*": 0, "b*": 3, "C*": 3}, "sunlight_absorbed_by_an_opaque_piece_percent": 45, "daylight_through_a_10_nm_film_percent": 25, "width_of_hyperbolic_range_eV": 0.0, "absorption_of_a_small_sphere_in_water_um2_per_um3": {"400 to 700 nm": 13, "700 to 1350 nm": 5.2}, "mean_interband_ε2_from_800_to_2500_nm": 35}, "ground_state": {"method": "r²SCAN", "program": "dft", "energy_above_hull_meV_per_atom": 43, "magnetic_order": "none"}, "notes_on_the_results": {"notes": ["The free electrons' plasma energy is 3.96 eV (4.5 at 31° from c, 4.0 at 55° from a and 3.3 along b). The plasmon is given for light polarised in the direction in which the crystal conducts best. That polarisation's ε₁ first rises through zero at 1.82 eV, but with an ε₂ of 17 that is too damped to count as a plasmon. The lowest zero that is sharp, or has little loss, is the plasmon at 23.58 eV.", "For light polarised in the direction in which the crystal conducts best, the ε₂ of the transitions between bands is already over 1 at 0.3 eV, the lowest energy that is looked at, so no onset is given. A clear window, in which it stays under 1 just above the plasmon, is looked for only where the plasmon lies under 5 eV.", "At 633 nm, depending on the polarisation, the reflectance runs from 47 to 53%, a contrast of 6 points.", "The absorption of a small sphere of it in water has no strong, clear peak between 0.5 and 5 eV, but rises to 41 μm² per μm³ by 5 eV. The sphere's plasmon needs ε₁ near −3.5 and a small ε₂.", "From 4.40 eV to 5.77 eV, ε₁ is negative for one polarisation and positive for another, and that is the widest of several such stretches. But to count as hyperbolic it has to be larger in size than ε₂ in both, and no such range is 0.05 eV wide. Within that stretch it comes nearest at 5.29 eV, where ε is −0.67 + 12i at 36° from c and 0.60 + 11i at 13° from a."]}, "run_times": {"this_property": ["r²SCAN single point with independent-particle optics (10 atoms, 480 k-points, 70 empty bands): 25 min on 4 vCPUs (AMD EPYC)."]}}